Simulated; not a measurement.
{"formula": "CrV2Te6", "space_group": "C2/m", "property": "magnetic ground state among collinear orders", "method": {"name": "r²SCAN+rVV10", "program": "dft", "known_error": "On metals of V to Ni other than oxides and halides in our tests, it told rightly whether a magnet has a net moment or is an antiferromagnet in 82 of 96, made strong magnets' net moments 14% too large on average, and gave moments to 13 of 22 that have no magnetic order. Its competing phases and elements may have used any of our builds. Put on one zero, their energies agreed within 0.13 meV per atom in nine of ten, but about one magnetic run in fifty ended in another state."}, "notes": ["The moments are spins alone, and a site's is that within a sphere whose radius is about 0.4 of its atom's shortest bond.", "A label such as Te1 counts that element's sites, in the structure's order.", "The values with spin–orbit coupling rest on a further run, with no atom moved and the spins started along c. All the others leave it out.", "The polarisation is averaged over about 0.1 eV.", "Moments that are too large can reverse the polarisation's sign, as they do in iron.", "In our tests, without rVV10, r²SCAN made most magnetic metals' net moments too large, a few by over half. A weak moment can be several times too large, and even a large one may not be real."], "caution": "Some of these results are doubtful; see the notes after them.", "values": {"magnetic_order": "ferromagnetic", "kind_of_order_is_decided_in_this_method": false, "net_moment_μB_per_formula_unit": 5.19, "magnetisation_T": 0.26, "site_moments_μB": {"Cr": 2.97, "V": 1.6, "Te1": -0.17, "Te2": -0.15, "Te3": -0.18}, "spin_polarisation_at_fermi_level_percent": 46, "with_spin_orbit": {"sizes_of_spin_moments_μB": {"Cr": 2.98, "V": 1.61, "Te": 0.16}, "net_spin_moment_μB_per_formula_unit": 5.26}, "without_it_on_the_same_k_points": {"sizes_of_spin_moments_μB": {"Cr": 2.97, "V": 1.6, "Te": 0.16}, "net_spin_moment_μB_per_formula_unit": 5.2}, "list_of_orders": [{"order": "parallel spins", "energy_meV_per_magnetic_atom": 0}, {"order": "spins opposed in none of the Cr–V pairs at 3.64 Å, none of the V–V pairs at 4.18 Å and half at 6.27 Å", "energy_meV_per_magnetic_atom": 4.3}, {"order": "spins opposed in all of the Cr–V pairs at 3.64 Å, none of the V–V pairs at 4.18 Å and half at 6.27 Å", "energy_meV_per_magnetic_atom": 31}, {"order": "Cr opposed to V (spins opposed in all of the Cr–V pairs at 3.64 Å, none of the V–V pairs at 4.18 Å and none at 6.27 Å)", "energy_meV_per_magnetic_atom": 36}]}, "structure": {"cell": {"a": 14.385, "b": 3.705, "c": 9.103, "beta": 105.11}, "sites": [["Cr", "2a", 0, 0, 0], ["V", "4i", 0.3451, 0, 0.6864], ["Te", "4i", 0.0177, 0, 0.3057], ["Te", "4i", 0.2985, 0, 0.3704], ["Te", "4i", 0.3599, 0, 0.9827]], "relaxed_in": "r²SCAN+rVV10", "starting_structure": "a calculated one, made by putting other elements into a structure from the Materials Project or the Crystallography Open Database and relaxing it with the learned potential PET-OMat"}, "ground_state": {"method": "r²SCAN+rVV10", "program": "dft", "energy_above_hull_meV_per_atom": 86}, "notes_on_the_results": {"notes": ["By their coarse meshes of k-points, the list's energies can be several meV off.", "Another structure of this formula, one from OQMD in space group C2/m too, with much the same sites, lies 18 meV per atom below the crystal.", "The magnetic order is undecided, since the lowest states are too close to rank with confidence. One of them has opposed spins and no net moment, and the values are for another.", "This is the lowest state found from 15 collinear starts. The list's distances and energies, per Cr or V atom, are from rougher runs with fewer k-points, on the structure relaxed from parallel spins. With the two compared states relaxed and with the full k-points, the best other state lies 2.5 meV per Cr or V atom higher. The list leaves out further states, from +36 up."]}}